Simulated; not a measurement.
{"series": "The ions of ZrCl₄₋ₙ(NMe2)ₙ, in the gas", "what_changes": "the number of Cl ligands that NMe2 replaces, n", "about": "These values are gathered from the members' own records, and the series may have further members that aren't given here. A pair of members is compared in the methods that have both. The methods disagree on it if two put it in opposite orders, each by more than any stated margin, and it's otherwise too close to tell if one is within that margin. Signs are counted likewise. A percentage is null where the mean size is within the margin. Agreement between methods doesn't show that they're right.", "quantities": [{"quantity": "the vertical ionisation energy, in eV", "methods_and_checks": ["Single points in PySCF, in a triple-zeta basis with diffuse functions (quadruple zeta for CCSD(T)), on ωB97X-D3(BJ) structures, with a shared spin–orbit shift and, unless the value is vertical, zero-point energy. A member may never have been made. The check that follows covers only the members that are marked as within it. On 24 measured vertical ionisation energies of transition metals' compounds (d⁰ and d¹⁰ halides and oxides, metallocenes and two carbonyls), ωB97M-V is off by a mean of 0.22 eV (2.3%), which passes the limit of 5% that was set beforehand, as do its trends."], "members": [{"member": "ZrCl4", "note": "It's within the check.", "ωB97M-V": 11.99, "PBE0-D3(BJ)": 11.48, "r²SCAN-D4": 11.17, "B2GP-PLYP-D3(BJ)": 11.8, "CCSD(T)": 12.01}, {"member": "ZrCl3(NMe2)", "ωB97M-V": 9.23, "PBE0-D3(BJ)": 9.05, "r²SCAN-D4": 8.91, "B2GP-PLYP-D3(BJ)": 9.26, "CCSD(T)": 9.37}, {"member": "ZrCl2(NMe2)2", "ωB97M-V": 8.56, "PBE0-D3(BJ)": 8.38, "r²SCAN-D4": 8.15, "B2GP-PLYP-D3(BJ)": 8.56}, {"member": "Zr(NMe2)4", "ωB97M-V": 7.52, "PBE0-D3(BJ)": 7.03, "r²SCAN-D4": 6.68, "B2GP-PLYP-D3(BJ)": 7.3}], "agreement": {"margin": 0.05, "all methods": {"on_each_member's_sign": {"agree": 4, "disagree": 0}, "on_each_pair's_order": {"agree": 6, "disagree": 0}}, "PBE0-D3(BJ) against ωB97M-V": {"on_each_member's_sign": {"agree": 4, "disagree": 0}, "on_each_pair's_order": {"agree": 6, "disagree": 0}, "mean_difference": -0.34, "mean_absolute_difference_as_percent_of_the_mean_size": 3.6, "mean_absolute_difference_in_changes_between_members_as_percent_of_their_mean_size": 9.2}, "r²SCAN-D4 against ωB97M-V": {"on_each_member's_sign": {"agree": 4, "disagree": 0}, "on_each_pair's_order": {"agree": 6, "disagree": 0}, "mean_difference": -0.598, "mean_absolute_difference_as_percent_of_the_mean_size": 6.4, "mean_absolute_difference_in_changes_between_members_as_percent_of_their_mean_size": 14.0}, "B2GP-PLYP-D3(BJ) against ωB97M-V": {"on_each_member's_sign": {"agree": 4, "disagree": 0}, "on_each_pair's_order": {"agree": 6, "disagree": 0}, "mean_difference": -0.095, "mean_absolute_difference_as_percent_of_the_mean_size": 1.2, "mean_absolute_difference_in_changes_between_members_as_percent_of_their_mean_size": 6.7}, "CCSD(T) against ωB97M-V": {"on_each_member's_sign": {"agree": 2, "disagree": 0}, "on_each_pair's_order": {"agree": 1, "disagree": 0}, "mean_difference": 0.08, "mean_absolute_difference_as_percent_of_the_mean_size": 0.8, "mean_absolute_difference_in_changes_between_members_as_percent_of_their_mean_size": 4.3}}}, {"quantity": "the adiabatic ionisation energy, in eV", "methods_and_checks": ["Single points in PySCF, in a triple-zeta basis with diffuse functions (quadruple zeta for CCSD(T)), on ωB97X-D3(BJ) structures, with a shared spin–orbit shift and, unless the value is vertical, zero-point energy. A member may never have been made. Each ion has the lowest form that any start reached. Other isomers weren't searched for, and may lie lower. The check that follows covers only the members that are marked as within it. On 23 measured adiabatic ionisation energies of transition metals' compounds (small oxides, carbonyls, Cp compounds and three monofluorides), ωB97M-V is off by a mean of 0.22 eV (2.9%), which passes the limit of 5% that was set beforehand, as do its trends."], "members": [{"member": "ZrCl4", "ωB97M-V": 11.3, "PBE0-D3(BJ)": 11.11, "r²SCAN-D4": 11.08, "B2GP-PLYP-D3(BJ)": 11.29, "CCSD(T)": 11.4}, {"member": "ZrCl3(NMe2)", "note": "ZrCl3(NMe2)⁺ keeps 1 imaginary mode, of up to 66i cm⁻¹, which pushing the atoms that way didn't remove.", "ωB97M-V": 8.55, "PBE0-D3(BJ)": 8.41, "r²SCAN-D4": 8.33, "B2GP-PLYP-D3(BJ)": 8.59, "CCSD(T)": 8.69}, {"member": "ZrCl2(NMe2)2", "ωB97M-V": 7.86, "PBE0-D3(BJ)": 7.63, "r²SCAN-D4": 7.51, "B2GP-PLYP-D3(BJ)": 7.82}, {"member": "Zr(NMe2)4", "ωB97M-V": 6.79, "PBE0-D3(BJ)": 6.61, "r²SCAN-D4": 6.46, "B2GP-PLYP-D3(BJ)": 6.74}], "agreement": {"margin": 0.05, "all methods": {"on_each_member's_sign": {"agree": 4, "disagree": 0}, "on_each_pair's_order": {"agree": 6, "disagree": 0}}, "PBE0-D3(BJ) against ωB97M-V": {"on_each_member's_sign": {"agree": 4, "disagree": 0}, "on_each_pair's_order": {"agree": 6, "disagree": 0}, "mean_difference": -0.185, "mean_absolute_difference_as_percent_of_the_mean_size": 2.1, "mean_absolute_difference_in_changes_between_members_as_percent_of_their_mean_size": 2.0}, "r²SCAN-D4 against ωB97M-V": {"on_each_member's_sign": {"agree": 4, "disagree": 0}, "on_each_pair's_order": {"agree": 6, "disagree": 0}, "mean_difference": -0.28, "mean_absolute_difference_as_percent_of_the_mean_size": 3.2, "mean_absolute_difference_in_changes_between_members_as_percent_of_their_mean_size": 3.5}, "B2GP-PLYP-D3(BJ) against ωB97M-V": {"on_each_member's_sign": {"agree": 4, "disagree": 0}, "on_each_pair's_order": {"agree": 6, "disagree": 0}, "mean_difference": -0.015, "mean_absolute_difference_as_percent_of_the_mean_size": 0.4, "mean_absolute_difference_in_changes_between_members_as_percent_of_their_mean_size": 2.1}, "CCSD(T) against ωB97M-V": {"on_each_member's_sign": {"agree": 2, "disagree": 0}, "on_each_pair's_order": {"agree": 1, "disagree": 0}, "mean_difference": 0.12, "mean_absolute_difference_as_percent_of_the_mean_size": 1.2, "mean_absolute_difference_in_changes_between_members_as_percent_of_their_mean_size": 1.5}}}, {"quantity": "the adiabatic electron affinity, in eV", "methods_and_checks": ["Single points in PySCF, in a triple-zeta basis with diffuse functions (quadruple zeta for CCSD(T)), on ωB97X-D3(BJ) structures, with a shared spin–orbit shift and, unless the value is vertical, zero-point energy. A member may never have been made. Each ion has the lowest form that any start reached. Other isomers weren't searched for, and may lie lower. The check that follows covers only the members that are marked as within it. On 36 measured adiabatic electron affinities of transition metals' compounds (mostly oxides and carbonyls, with only two halides), ωB97M-V is off by a mean of 0.20 eV (9.8%), which passes the limit of 12% that was set beforehand, as do its trends."], "members": [{"member": "ZrCl4", "ωB97M-V": 1.69, "PBE0-D3(BJ)": 1.58, "r²SCAN-D4": 1.51, "B2GP-PLYP-D3(BJ)": 1.53, "CCSD(T)": 1.57}, {"member": "ZrCl3(NMe2)", "ωB97M-V": 1.09, "PBE0-D3(BJ)": 1.02, "r²SCAN-D4": 0.99, "B2GP-PLYP-D3(BJ)": 0.92, "CCSD(T)": 0.98}, {"member": "ZrCl2(NMe2)2", "ωB97M-V": 0.55, "PBE0-D3(BJ)": 0.54, "r²SCAN-D4": 0.54, "B2GP-PLYP-D3(BJ)": 0.39}, {"member": "Zr(NMe2)4", "note": "In ωB97M-V the anion lies above the neutral and a free electron, so it's at best metastable.", "ωB97M-V": -0.39, "PBE0-D3(BJ)": -0.37, "r²SCAN-D4": -0.34, "B2GP-PLYP-D3(BJ)": -0.56}], "agreement": {"margin": 0.05, "all methods": {"on_each_member's_sign": {"agree": 4, "disagree": 0}, "on_each_pair's_order": {"agree": 6, "disagree": 0}}, "PBE0-D3(BJ) against ωB97M-V": {"on_each_member's_sign": {"agree": 4, "disagree": 0}, "on_each_pair's_order": {"agree": 6, "disagree": 0}, "mean_difference": -0.0425, "mean_absolute_difference_as_percent_of_the_mean_size": 5.6, "mean_absolute_difference_in_changes_between_members_as_percent_of_their_mean_size": 6.6}, "r²SCAN-D4 against ωB97M-V": {"on_each_member's_sign": {"agree": 4, "disagree": 0}, "on_each_pair's_order": {"agree": 6, "disagree": 0}, "mean_difference": -0.06, "mean_absolute_difference_as_percent_of_the_mean_size": 9.1, "mean_absolute_difference_in_changes_between_members_as_percent_of_their_mean_size": 11.5}, "B2GP-PLYP-D3(BJ) against ωB97M-V": {"on_each_member's_sign": {"agree": 4, "disagree": 0}, "on_each_pair's_order": {"agree": 6, "disagree": 0}, "mean_difference": -0.165, "mean_absolute_difference_as_percent_of_the_mean_size": 17.7, "mean_absolute_difference_in_changes_between_members_as_percent_of_their_mean_size": 0.6}, "CCSD(T) against ωB97M-V": {"on_each_member's_sign": {"agree": 2, "disagree": 0}, "on_each_pair's_order": {"agree": 1, "disagree": 0}, "mean_difference": -0.115, "mean_absolute_difference_as_percent_of_the_mean_size": 8.3, "mean_absolute_difference_in_changes_between_members_as_percent_of_their_mean_size": 1.7}}}, {"quantity": "the peak of the total cross section for ionisation by electrons, in Å²", "methods_and_checks": ["The binary-encounter-Bethe (BEB) model, on PySCF's Hartree–Fock orbitals with its threshold moved to DFT's ionisation energy, or on G₀W₀'s levels from ωB97X-D3(BJ). Both have core potentials beyond Ne. On 1 measured peak cross section of a transition metal's compound, BEB on Hartree–Fock's levels is off by 0.30 Å² (2.0%), but that is too few to judge."], "members": [{"member": "ZrCl4", "BEB on Hartree–Fock's levels": 15.4, "BEB on G₀W₀'s levels": 17.3}, {"member": "ZrCl3(NMe2)", "BEB on Hartree–Fock's levels": 19.9, "BEB on G₀W₀'s levels": 22.7}, {"member": "ZrCl2(NMe2)2", "BEB on Hartree–Fock's levels": 24.9, "BEB on G₀W₀'s levels": 28.5}, {"member": "Zr(NMe2)4", "BEB on Hartree–Fock's levels": 35.9, "BEB on G₀W₀'s levels": 41.2}], "agreement": {"BEB on G₀W₀'s levels against BEB on Hartree–Fock's levels": {"on_each_member's_sign": {"agree": 4, "disagree": 0}, "on_each_pair's_order": {"agree": 6, "disagree": 0}, "mean_difference": 3.4, "mean_absolute_difference_as_percent_of_the_mean_size": 14.2, "mean_absolute_difference_in_changes_between_members_as_percent_of_their_mean_size": 16.5}}}, {"quantity": "the mean static electronic polarisability, in Å³", "methods_and_checks": ["ωB97M-V without its VV10 term, in PySCF, with all electrons in x2c-TZVPPall and diffuse functions. The polarisability is the electronic part alone, from the dipole in small static fields. The check that follows covers only the members that are marked as within it. On 16 measured polarisabilities (of hydrides, halides, three metallocenes and OsO4), ωB97M-V is off by a mean of 0.31 Å³ (3.6%), which passes the limit of 6% that was set beforehand, as do its trends."], "members": [{"member": "ZrCl4", "ωB97M-V": 14.3}, {"member": "ZrCl3(NMe2)", "ωB97M-V": 17.6}, {"member": "ZrCl2(NMe2)2", "ωB97M-V": 21.0}, {"member": "Zr(NMe2)4", "ωB97M-V": 27.8}]}]}